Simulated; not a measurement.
{"formula": "Sr10Bi3Sb3", "space_group": "P-62m", "property": "magnetic moments under pressure", "method": {"name": "r²SCAN+rVV10, from cells of slightly less and more volume with the shape and atoms relaxed, at 0 K", "program": "dft", "known_error": "In our tests of r²SCAN on three strongly magnetic metals, the net moment's fall with pressure was within 12% of the measured one in two of them, but three times too small in YFe₂, and in 29 crystals whose d ln m/d ln V was 1 or more, another meta-GGA found no magnetic order in half, and typically differed by a factor of two in the rest."}, "notes": ["The values leave out spin–orbit coupling."], "caution": "The crystal's structure or ground state is in some doubt; see the notes after the results.", "values": {"log_moment_slope_with_log_volume": -0.15, "hydrostatic_bulk_modulus_GPa": 30.7}, "structure": {"cell": {"a": 9.597, "c": 7.429}, "sites": [["Sr", "3f", 0.2523, 0, 0], ["Sr", "3g", 0.7472, 0, 0.5], ["Sr", "4h", "1/3", "2/3", 0.2526], ["Bi", "3f", 0.6096, 0, 0], ["Sb", "3g", 0.3898, 0, 0.5]], "relaxed_in": "r²SCAN+rVV10", "starting_structure": "a calculated one from the Alexandria database"}, "ground_state": {"method": "r²SCAN+rVV10", "program": "dft", "energy_above_hull_meV_per_atom": 2, "magnetic_order": "ferromagnetic", "kind_of_order_is_decided_in_this_method": false}, "notes_on_the_results": {"notes": ["With 2% less and more volume (steps of 0.02 in ln V), and the shape and atoms relaxed, in the same magnetic order, the pressure changes by +0.64 and −0.59 GPa, which is a bulk modulus of 30.7 GPa. Each 1% of volume changes a by 0.22% and c by 0.57%.", "The integral of the spin density's size, which is 0.12 μB per atom, changes by +0.31% when squeezed and by −0.30% when stretched, so d ln m/d ln V is −0.15. The net moment changes by +0.010 and −0.011 μB per formula unit.", "The remaining notes are on the crystal's structure and ground state.", "The magnetic order is undecided, since a rougher run with opposed spins, which are slight within the atomic spheres, ended near or below parallel spins and wasn't followed up. DFT often gives a metal weak moments that the real one lacks, so this one's may not be real."]}, "run_times": {"this_property": ["r²SCAN+rVV10 relaxation in a fixed cell, 5 runs (16 atoms, 189 k-points, spin-polarised): from 47 s (1 step) to 2.2 min (4 steps) on 16 vCPUs (Intel Xeon), summing to 7.5 min."]}}